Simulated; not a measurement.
{"formula": "Au", "space_group": "Fm-3m", "property": "the elastic constants, and the bulk, shear and Young's moduli, in HSE06", "method": {"name": "small strains in HSE06, starting from the crystal as relaxed in HSE06", "program": "dft", "run_in": "HSE06", "as_run": ["The DFT code strained the relaxed crystal in HSE06. Its stresses are corrected for a coarse k-mesh by runs of r²SCAN. r²SCAN has next to no gap there, so that correction is rough."], "in_general": "The crystal is relaxed in HSE06, with D3 dispersion if its ground state is in HSE06+D3 or has layers, chains or molecules, and strained slightly along each independent direction, in its magnetic order. Each cell's atoms are relaxed on a coarse k-mesh, and r²SCAN's change of stress on a fine one corrects for that, except in magnetic, correlated or nearly gapless insulators. The moduli are Hill's means at 0 K. The DFT code relaxes the crystal and each strained cell's atoms, and gives the stresses. Our own scripts combine them and fit the constants."}, "caution": "Some of these results are doubtful; see the notes after them.", "values": {"bulk_modulus_in_HSE06_in_GPa": 148, "shear_modulus_in_HSE06_in_GPa": 23, "Young's_modulus_in_HSE06_in_GPa": 67}, "structure": {"cell": {"a": 4.126}, "sites": [["Au", "4a", 0, 0, 0]], "relaxed_in": "HSE06", "starting_structure": "a measured one from the Crystallography Open Database"}, "notes_on_the_results": {"notes": ["The DFT code strained the relaxed crystal in HSE06. Its stresses are corrected for a coarse k-mesh by runs of r²SCAN. r²SCAN has next to no gap there, so that correction is rough.", "Elastic constants in GPa (atoms relaxed under strains of about 2%): C₁₁ = 165, C₁₂ = 139, C₄₄ = 35.3.", "A polycrystal, by Hill's mean: bulk modulus 148 GPa, shear modulus 23.4 GPa, Young's modulus 66.8 GPa, Poisson's ratio 0.42.", "With 4,096 k-points on the coarse mesh in place of 2,744, the bulk and shear moduli are 148 and 24.7 GPa, and single strains' stiffnesses move by up to 10%.", "Held at the hybrid's lattice and not its own, and with its atoms relaxed, r²SCAN gives a bulk modulus of 153 GPa and a shear modulus of 18.3 GPa."], "on_the_method": {"caveats": ["With 4,096 k-points on the coarse mesh in place of 2,744, the bulk and shear moduli are 148 and 24.7 GPa, and single strains' stiffnesses move by up to 10%."]}}, "run_times": {"this_calculation": ["r²SCAN relaxation in a fixed cell for the elastic constants (1 atom, 28×28×28 k-mesh, 1 step): 8 s on 4 vCPUs (Intel Xeon).", "r²SCAN relaxation in a fixed cell for the elastic constants, 2 runs (1 atom, 28×28×28 k-mesh, 1 step): 14 s each on 16 vCPUs (AMD EPYC).", "HSE06 relaxation in a fixed cell for the elastic constants, 2 runs (1 atom, 14×14×14 k-mesh, 1 step): 73 to 77 s each on 16 vCPUs (AMD EPYC).", "r²SCAN single point for the elastic constants, 6 runs (1 atom): from 3 s (16×16×16 k-mesh) to 23 s (28×28×28 k-mesh) on 4 vCPUs (AMD EPYC), summing to 59 s.", "HSE06 single point for the elastic constants, 2 runs (1 atom, 16×16×16 k-mesh): 80 s to 2.0 min each on 16 vCPUs (AMD EPYC).", "Together these used 1.8 vCPU-hours."]}}